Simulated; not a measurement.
{"formula": "CuAu2Zn6", "space_group": "Immm", "property": "Mössbauer parameters", "of": {"nucleus": "197Au"}, "method": {"name": "r²SCAN", "program": "dft", "known_error": "Those of linear gold(I) were 11 to 38% too small, and those of square-planar gold(III) up to 1.9 mm/s off, most of all where the measured one is near zero."}, "notes": ["Spin–orbit coupling is left out, which can move the gradients at and beside Au. In our tests it moved some heavy elements' by next to nothing, and Bi's in Bi₂Se₃ by over half.", "The line was fitted to shifts from −1.47 to +2.45 mm/s, so one outside that range may be further off."], "structure": {"cell": {"a": 3.068, "b": 7.087, "c": 13.05}, "sites": [["Cu", "2a", 0, 0, 0], ["Au", "4i", 0, 0, 0.3344], ["Zn", "4h", 0, 0.2123, 0.5], ["Zn", "8l", 0, 0.189, 0.1619]], "relaxed_in": "r²SCAN", "starting_structure": "a calculated one from the Alexandria database"}, "values": {"sites": {"Au": {"isomer_shift_mm_per_s": null, "quadrupole_splitting_mm_per_s": 1.86, "Vzz_1e21_V_per_m2": 16.9, "asymmetry": 0.47, "Vzz_axis": "along a"}}}, "ground_state": {"method": "r²SCAN", "program": "dft", "energy_above_hull_meV_per_atom": 66, "magnetic_order": "none"}, "notes_on_the_results": {"notes": ["The parameters are for atoms at rest. Velocities are for the γ ray of 77.3 keV. The splitting has the sign of eQVzz, for the ground level's tabulated quadrupole moment Q of +547 mb (Stone, IAEA, INDC(NDS)-0833, 2021).", "At Au the isomer shift comes out as +3.67 mm/s.", "By Löwdin's projections in the DFT code, Au's d orbitals hold 9.79 electrons, and dxy + dx²−y² − (dxz + dyz)/2 − dz² is −0.04, with z along the axis of Vzz. These counts move charge from anions to cations, so they compare only between sites with like neighbours, and to about 0.03 electron. A positive imbalance makes Vzz more positive, but uneven p orbitals, which aren't counted, often outweigh it.", "The isomer shift is against a source in Pt, from the density at the nucleus by a straight line that is fitted to the measured shifts of 12 sites. It misses those by nearly a fifth of their range, so the shift isn't given as a value.", "The remaining notes are on the crystal's structure and ground state.", "The crystal's relaxation began in space group C2/m with 9 atoms in the primitive cell, and ended within 0.03 Å of the higher symmetry of space group Immm."]}, "run_times": {"this_property": ["r²SCAN single point with electric field gradients (9 atoms, 3,024 k-points): 33 s on 16 vCPUs (Intel Xeon).", "r²SCAN single point with electric field gradients on a coarser k-mesh as a check (9 atoms, 1,360 k-points): 67 s on 4 vCPUs (Intel Xeon).", "r²SCAN single point (9 atoms, 640 k-points): 19 s on 16 vCPUs (AMD EPYC).", "Together these used 18 vCPU-minutes."]}}